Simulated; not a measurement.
{"formula": "Sr3HoRhO6", "space_group": "R-3c", "property": "refractive index and optical absorption", "method": {"name": "r²SCAN by independent particles, moved to HSE06's gap, without excitons, local fields, phonons or spin–orbit coupling", "program": "our DFT code"}, "notes": ["The 4f electrons of Ho are held in the core, so every transition from or to them is missing, and the real crystal can absorb light below these onsets.", "If this gap lies between the filled and the empty d levels of Rh, excitations within that shell can absorb light far below it.", "The onsets share the error of HSE06's gap. In our tests on 13 compounds of Ru, Rh or Os without moments, to which it gave under 2.3 eV, HSE06's gap was always wider than the measured one, by 0.35 eV on average.", "The remaining notes are on the crystal's structure and ground state.", "Ho is calculated as trivalent, with its 4f electrons held in the core, so their moment and levels are left out. Its PAW file is pslibrary's, regenerated with an added f projector that was set by agreement with VASP.", "The gap in r²SCAN is usually too narrow, but the 4f levels that are left out, above all Pr's and Tb's, can really lie inside a wide gap, and make the real one narrower still."], "structure": {"cell": {"a": 9.77, "c": 11.289}, "sites": [["Sr", "18e", 0.3694, 0, 0.25], ["Ho", "6a", 0, 0, 0.25], ["Rh", "6b", 0, 0, 0], ["O", "36f", 0.022, 0.1782, 0.387]], "relaxed_in": "r²SCAN", "starting_structure": "a calculated one from the Materials Project"}, "values": {"refractive_index_at_long_wavelengths": 2.03, "electronic_permittivity": 4.13, "refractive_index_at_589_nm": 2.08, "refractive_index_at_589_nm_by_polarisation": {"across c": 2.04, "along c": 2.16}, "birefringence_at_long_wavelengths": 0.113, "birefringence_at_589_nm": 0.126, "abbe_number": 30, "onset_of_direct_absorption_at_1_per_μm_eV": 4.18, "onset_above_band_gap_eV": 0.1, "onset_of_direct_absorption_at_10_per_μm_eV": 4.4, "direct_absorption_at_589_nm_per_μm": 0, "efficiency_of_an_ideal_solar_cell_0.5_μm_thick_by_direct_absorption_percent": 0.0}, "ground_state": {"method": "r²SCAN", "program": "our DFT code", "energy_above_hull_meV_per_atom": 0, "magnetic_order_without_4f_moments": "none"}, "notes_on_the_results": {"notes": ["Every transition is moved up by 1.45 eV, which makes the least direct gap 4.16 eV, as in HSE06. The band gap in HSE06 is 4.08 eV, and without phonons nothing is absorbed between the two.", "The transition across r²SCAN's least direct gap, at Γ, is forbidden or nearly so: its Kane energy 2|p|²/m is under 0.01 eV. The first transition at that point whose mean Kane energy is 1 eV or more lies 1.70 eV higher.", "The polarisations' onsets lie close together: their spread, from where one reaches 1 per μm to where all do, is 0.01 eV.", "Up to 11 eV, the mean ε₂, smoothed, has peaks of 1.1 at 4.5 eV, 5.7 at 6.3 eV and 5.6 at 7.2 eV."], "on_the_method": {"known_error": "We have no test with 4f electrons held in the core, and in our tests on 54 other crystals with direct gaps over 1.2 eV, it missed the refractive index measured below the gap by 3% on average."}}, "run_times": {"this_property": ["Our DFT code, HSE06 single point with band energies (22 atoms, 32 k-points, bands at 1 k-point): 59 s on 16 vCPUs (AMD EPYC).", "Our DFT code, r²SCAN single point with independent-particle optics, 2 runs (22 atoms, 54 k-points): 22 s (1 k-point for the optics, 85 empty bands) and 21 min (117 empty bands) on 4 vCPUs (AMD EPYC).", "Together these used 99 vCPU-minutes."]}}